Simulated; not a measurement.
{"formula": "BaPd2Zn3", "space_group": "Cmcm", "property": "plasma frequency and Fermi velocity", "method": {"name": "r²SCAN", "program": "The DFT code and BoltzTraP2 26.3.1", "known_error": "In our tests on 28 metals, its plasma frequencies missed the measured ones by 13% in the median and were mostly too high, most of all in the magnets Fe and FeSn, at 1.7 and 2.6 times the measured."}, "notes": ["BoltzTraP2 interpolated the bands from 7225 irreducible k-points. The sums over the Fermi surface are at 300 K, without spin–orbit coupling. The plasma frequency is Drude's, unscreened. All electrons are taken to have one mean free path λ, which isn't calculated. Correlations that make electrons heavier are left out."], "structure": {"cell": {"a": 10.49, "b": 8.076, "c": 5.646}, "sites": [["Ba", "4c", 0, 0.1656, 0.25], ["Pd", "8e", 0.3006, 0, 0], ["Zn", "4c", 0, 0.5788, 0.25], ["Zn", "8g", 0.1943, 0.7741, 0.25]], "relaxed_in": "r²SCAN", "starting_structure": "a calculated one from the Open Quantum Materials Database"}, "values": {"plasma_frequency_eV": 3.48, "rms_fermi_velocity_1e5_m_per_s": 4.3, "resistivity_times_mean_free_path_1e-16_ohm_m2": 19.5, "lowest_plasma_frequency_eV": 2.97, "highest_plasma_frequency_eV": 3.74, "resistivity_times_mean_free_path_along_best_axis_1e-16_ohm_m2": 17.3, "resistivity_times_mean_free_path_along_worst_axis_1e-16_ohm_m2": 24.3}, "ground_state": {"method": "r²SCAN", "program": "dft", "energy_above_hull_meV_per_atom": 0, "magnetic_order": "none"}, "notes_on_the_results": {"notes": ["The plasma frequency is 3.74 eV along b, 3.66 along a and 2.97 along c, with a root mean square of 3.48. On their own k-mesh, these sums have 0.50 states per eV and atom at the Fermi level.", "The resistivity times λ is 17.3 × 10⁻¹⁶ Ω m² along b, 18.2 along a and 24.3 along c, with a harmonic mean of 19.5."]}, "run_times": {"this_property": ["r²SCAN single point with band energies, 17 runs (12 atoms, 192 k-points): from 12 s (bands at 58 k-points) to 51 s (bands at 320 k-points) on 16 vCPUs, summing to 10 min.", "BoltzTraP2, band interpolation and Boltzmann transport, 5 runs (12 atoms, 5 bands): from 4 s (58 irreducible k-points) to 35 s (2,484 irreducible k-points) on 4 vCPUs (AMD EPYC), summing to 56 s.", "BoltzTraP2, band interpolation and Boltzmann transport (12 atoms, 5 bands, 7,225 irreducible k-points): 2.7 min on 32 vCPUs (AMD EPYC).", "Together these used 4.2 vCPU-hours."]}}